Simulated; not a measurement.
{"formula": "La3Ge", "space_group": "P4_2/n", "property": "surface energy and work function", "of": {"face": "(1 0 0)", "termination": "La, with Ge at 0.15 Å beneath it as cut"}, "method": {"name": "r²SCAN on a slab", "program": "dft", "known_error": "In our r²SCAN tests on four faces of Fe and Ni, work functions were 0.25 to 1.0 eV too low, and Fe's mean surface energy matched measurement; other magnets' are untested."}, "notes": ["The slab was started in the crystal's magnetic order, and no other was tried at the face.", "The surface stress is rough: in our test on one face of a metal, it went from 0.8 to 1.9 N/m with the mesh and the thickness.", "The cut breaks 22.3 La–La (3.56 to 4.11 Å) and 9.9 La–Ge (3.25 to 3.30 Å) bonds per nm², for the two new faces together.", "The slab is bare and stoichiometric. A learned potential (PET-OMat) chose its cut and starting positions, from which r²SCAN relaxed it, with its middle held. A reconstruction may have been missed, and no other thickness was tried.", "The remaining notes are on the crystal's structure and ground state.", "r²SCAN can give a metal moments that are too large, or that the real one lacks, and can choose the wrong order."], "caution": "The crystal's structure or ground state is in some doubt; see the notes after the results.", "values": {"surface_energy_J_per_m2": 0.83, "work_function_eV": 2.78, "tensile_surface_stress_averaged_over_directions_N_per_m": 0.7, "outer_atoms_move_out_from_slab_middle_A": {"La": -0.12}}, "structure": {"origin_choice": 2, "cell": {"a": 12.829, "c": 6.288}, "sites": [["La", "8g", 0.0276, 0.5714, 0.24], ["La", "8g", 0.1106, 0.2206, 0.0225], ["La", "8g", 0.1385, 0.6657, 0.7214], ["Ge", "8g", 0.0466, 0.2072, 0.5308]], "relaxed_in": "r²SCAN", "starting_structure": "a calculated one from the Open Quantum Materials Database", "slab": {"atoms": 32, "thickness_A": 12.8, "surface_cell": {"a": 6.29, "b": 12.82, "gamma": 90.0}}}, "ground_state": {"method": "r²SCAN", "program": "dft", "energy_above_hull_meV_per_atom": 11, "magnetic_order": "ferrimagnetic"}, "notes_on_the_results": {"notes": ["Another cut of this face gives 0.83 J/m².", "The remaining notes are on the crystal's structure and ground state.", "In its magnetic order, a distortion shifts atoms by up to 0.08 Å, which is averaged out in the structure that is given."]}, "run_times": {"this_property": ["The learned potential PET-OMat, first guess at the structure, which DFT may not use (32 atoms): 7 s on 4 vCPUs (Intel Xeon).", "The learned potential PET-OMat, screening and relaxations of candidate slabs, 3 runs (at most 96 atoms): from 89 s (1 face) to 4.8 min (12 faces) on 16 vCPUs (AMD EPYC), summing to 8.3 min.", "r²SCAN relaxation in a fixed cell, with its SCF unconverged, 3 runs (64 atoms, 12 k-points, spin-polarised, cell with vacuum): 4.0 to 5.5 h each on 16 vCPUs (AMD EPYC), summing to 15 h.", "r²SCAN relaxation in a fixed cell, out of memory, 2 runs (64 atoms, 12 k-points, spin-polarised, cell with vacuum): 6 s each on 32 vCPUs (AMD EPYC).", "r²SCAN relaxation in a fixed cell, unfinished (64 atoms, 12 k-points, spin-polarised, cell with vacuum): 5.0 h on 16 vCPUs (AMD EPYC).", "r²SCAN relaxation in a fixed cell, 4 runs (spin-polarised, cell with vacuum): from 6.7 min (32 atoms, 18 k-points, 7 steps) to 52 min (64 atoms, 9 k-points, 9 steps) on 16 vCPUs (AMD EPYC), summing to 98 min.", "r²SCAN single point, 6 runs (spin-polarised): from 9.8 min (32 atoms, 45 k-points, cell with vacuum) to 40 min (64 atoms, 25 k-points, cell with vacuum) on 16 vCPUs (AMD EPYC), summing to 2.2 h.", "Together these used 384 vCPU-hours.", "These runs were for 6 cuts of its faces together."]}}